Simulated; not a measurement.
{"formula": "Ca2Cr3O8", "space_group": "P-1", "property": "lattice thermal conductivity", "of": {"temperature_K": 600}, "method": {"name": "the phonons' Boltzmann equation with three-phonon, four-phonon and isotope scattering but none by spins, and wave-like tunnelling between branches, on forces from r²SCAN+U", "program": "The DFT code, phono3py 4.13 and FourPhonon 1.3, with our own scripts for the force constants", "known_error": "In our test of r²SCAN near 300 K on 44 crystals that are bonded in three dimensions, it lay typically 13% above single crystals' measured values and 50% above polycrystals', and one in ten was off by a factor of 2. None of those was a metal or a magnet, or held hydrogen."}, "notes": ["The crystal is taken as perfectly ordered, and any mixing of its elements on one kind of site, as in a solid solution, would usually lower the conductivity, and greatly if their masses differ widely.", "The conductivity is a mean over directions, for the perfect lattice as it is at 0 K, whether or not that survives to this temperature.", "The force constants were fitted to the forces in 142 randomly displaced supercells, with Born charges found by perturbation theory with PBEsol+U, on the crystal as relaxed in that, with a U of 2.8 eV on Cr.", "The forces are those of the ferromagnetic state that was calculated, at 0 K. Heat that the spins carry is left out, and so is their scattering of phonons. That scattering would lower the lattice's part, above all where the spins are disordered. In our test at 300 K, MnF₂, MnO and MnTe, and NiO and Fe₂O₃ with a U, came out at 0.7 to 1.4 times their measured conductivities, but Cr₂O₃ at 3.4 times.", "The strongest bonds set the cubic forces' share, which says little of a loosely held atom.", "The carriers' medians are weighted by the heat that each mode carries, and that of the free path needn't be the product of the other two. These medians follow whichever modes still carry the heat, so more scattering can raise them.", "Branches are counted from the lowest at each wavevector.", "The phonons' mesh has 567 wavevectors, and a listed mode's share of the heat is that of all its equivalent wavevectors together. The modes nearest Γ also stand for the longer waves that the mesh misses, so their shares, and those of the lowest frequencies, depend on the mesh.", "Tunnelling between branches is in the conductivity, and is left out of the shares of the heat and of the medians.", "An element's sites are numbered in the order in which the structure lists them.", "The heat capacity and the diffusivity too are the vibrations' alone.", "Wavevectors q are in the reciprocal axes of the conventional cell.", "The remaining notes are on the crystal's structure and ground state.", "r²SCAN+U can choose the wrong magnetic order, or give one to a crystal that really has none.", "With a U, an order of the d orbitals can distort a crystal far more than it really does."], "caution": "The crystal's structure or ground state is in some doubt; see the notes after the results.", "structure": {"cell": {"a": 4.985, "b": 5.915, "c": 6.242, "alpha": 61.92, "beta": 72.04, "gamma": 89.63}, "sites": [["Ca", "2i", 0.1707, 0.723, 0.5475], ["Cr", "1a", 0, 0, 0], ["Cr", "2i", 0.4896, 0.2631, 0.9958], ["O", "2i", 0.1051, 0.6841, 0.1921], ["O", "2i", 0.1124, 0.1176, 0.2048], ["O", "2i", 0.408, 0.0969, 0.8022], ["O", "2i", 0.4621, 0.5917, 0.7924]], "relaxed_in": "r²SCAN+U (U = 1 eV on Cr)", "starting_structure": "a calculated one from the Alexandria database"}, "values": {"conductivity_W_per_m_K": 4.9, "conductivity_by_axis_W_per_m_K": {"a": 5.5, "b": 5.1, "c": 4.3}, "principal_conductivities_W_per_m_K": [4.0, 5.1, 5.5], "isotopically_pure_conductivity_W_per_m_K": 4.9, "conductivity_in_100_nm_grains_W_per_m_K": 3.8, "conductivity_by_axis_within_one_100_nm_grain_W_per_m_K": {"a": 4.4, "b": 4.2, "c": 3.3}, "frequency_below_which_heat_is_carried_in_100_nm_grains_cm-1": {"50%": 97, "90%": 256}, "percent_of_heat_by_the_lowest_three_branches_in_100_nm_grains": 75, "lattice_thermal_diffusivity_mm2_per_s": 1.5, "isochoric_heat_capacity_MJ_per_m3_K": 3.26, "heat_carriers": {"median_free_path_nm": 18, "median_speed_km_per_s": 4.0, "median_lifetime_ps": 4.2, "percent_of_heat_capacity_that_carries_half_the_heat": 0.7}, "frequency_below_which_heat_is_carried_cm-1": {"50%": 80, "90%": 223}, "percent_of_heat_by_frequency_cm-1": {"0 to 50": 20, "50 to 100": 43, "100 to 150": 19, "150 to 200": 7, "200 to 250": 4, "250 to 300": 2, "300 to 350": 1, "over 350": 5}, "percent_of_heat_by_branch": {"1": 23, "2": 32, "3": 27, "4": 3, "5": 2, "6": 2, "7 to 39": 13}, "modes_that_carry_the_most_heat": [{"branch": 3, "at": "q = (1/9, 0, 0)", "equivalent_wavevectors": 2, "frequency_cm-1": 63, "speed_km_per_s": 7.8, "lifetime_ps": 12, "percent_of_heat": 3.1}, {"branch": 2, "at": "q = (0, 1/9, 0)", "equivalent_wavevectors": 2, "frequency_cm-1": 29, "speed_km_per_s": 4.8, "lifetime_ps": 32, "percent_of_heat": 2.7}, {"branch": 3, "at": "q = (0, 1/9, 0)", "equivalent_wavevectors": 2, "frequency_cm-1": 55, "speed_km_per_s": 7.8, "lifetime_ps": 11, "percent_of_heat": 2.5}, {"branch": 3, "at": "q = (0, 0, 1/7)", "equivalent_wavevectors": 2, "frequency_cm-1": 68, "speed_km_per_s": 7.0, "lifetime_ps": 12, "percent_of_heat": 2.3}, {"branch": 2, "at": "q = (1/9, 0, 1/7)", "equivalent_wavevectors": 2, "frequency_cm-1": 41, "speed_km_per_s": 4.3, "lifetime_ps": 29, "percent_of_heat": 2.2}, {"branch": 2, "at": "q = (0, 1/9, 1/7)", "equivalent_wavevectors": 2, "frequency_cm-1": 37, "speed_km_per_s": 4.4, "lifetime_ps": 24, "percent_of_heat": 2.0}, {"branch": 3, "at": "q = (1/9, 1/9, 1/7)", "equivalent_wavevectors": 2, "frequency_cm-1": 75, "speed_km_per_s": 7.4, "lifetime_ps": 8.5, "percent_of_heat": 1.8}, {"branch": 3, "at": "q = (1/9, −1/9, 0)", "equivalent_wavevectors": 2, "frequency_cm-1": 78, "speed_km_per_s": 7.8, "lifetime_ps": 8.1, "percent_of_heat": 1.8}], "heat_capacity_weighted_anharmonic_linewidth_percent_of_frequency": 3.6, "cubic_forces_at_classical_thermal_displacements_percent_of_harmonic": 21, "four_phonon_percent_of_heat_carrying_phonons_scattering": 7, "tunnelling_percent_of_conductivity": 13}, "ground_state": {"method": "r²SCAN+U", "program": "dft", "energy_above_hull_meV_per_atom": 63, "magnetic_order": "ferromagnetic"}, "notes_on_the_results": {"notes": ["The direction of the lowest principal value lies 7° from the normal to a and b.", "The conductivity would be 7% higher without four-phonon scattering, and unchanged in the relaxation-time approximation.", "Our own correction for the longest sound waves, which phono3py's mesh samples poorly, gives 14% of the conductivity.", "The grains' walls are taken to scatter every phonon. The conductivity in grains includes 0.65 W/(m K) of tunnelling, which was calculated again with the walls' scattering added to the modes' widths. The values by axis within one grain include tunnelling.", "Tunnelling isn't calculated again for the mean values without four-phonon scattering and with one isotope of each element, but is held at 0.64 W/(m K).", "By the fitted force constants, the lowest optical mode at Γ is 172 cm⁻¹, with 50% of its kinetic energy on Ca and 41% on Cr (30% on Cr2 and 11% on Cr1); and the lowest mode of the waves that double the cell, at q = (0, 0, 1/2), is 75 cm⁻¹, with 62% of its kinetic energy on Cr (44% on Cr2 and 18% on Cr1) and 36% on O (12% on O4 and 11% on O3). A mode can be low because its atoms are heavy, so these shares needn't show which atom is held most loosely.", "A separate calculation of its harmonic spectrum, by frozen waves, found no imaginary mode at its own wavevectors.", "The remaining notes are on the crystal's structure and ground state.", "The crystal's relaxation began in space group C2/m with 13 atoms in the primitive cell, and didn't keep that symmetry.", "Learned potentials relaxed some other structures of this formula and put them higher, and DFT didn't calculate them, so one may still be lower.", "In our tests on oxides of tetravalent or pentavalent Cr, so narrow a gap in r²SCAN with a U was typically a quarter of HSE06's. So it may be several times too narrow, though the only one that we could set against measurement was too wide."]}, "run_times": {"this_property": ["Drawing of randomly displaced supercells: 2 s on 4 vCPUs (AMD EPYC).", "r²SCAN+U single point, 146 runs (spin-polarised): from 16 s (39 atoms, 12 k-points) to 71 s (65 atoms, 2×2×2 k-mesh) on 16 vCPUs, summing to 79 min.", "PBEsol+U single point, 10 runs (13 atoms, spin-polarised): from 6 s (36 k-points, light settings) to 16 s (64 k-points) on 4 vCPUs (AMD EPYC), summing to 1.8 min.", "PBEsol+U single point (13 atoms, 288 k-points, spin-polarised): 15 s on 16 vCPUs (AMD EPYC).", "PBEsol+U search for the lowest filling of the orbitals, 2 runs (13 atoms, 3×3×3 k-mesh, spin-polarised, light settings): 6 to 33 s each on 4 vCPUs (AMD EPYC).", "PBEsol+U relaxation, 2 runs (13 atoms, spin-polarised): 20 s (288 k-points, 2 steps) and 21 s (150 k-points, 9 steps) on 16 vCPUs (AMD EPYC).", "PBEsol+U single point with band energies, 3 runs (13 atoms, 288 k-points, spin-polarised): from 16 s (bands at 38 k-points) to 36 s (bands at 448 k-points) on 16 vCPUs, summing to 77 s.", "PBEsol+U DFPT permittivity and Born charges with their ground state (13 atoms, 288 k-points, further k-points of its own for the field's response, spin-polarised): 2.2 min on 16 vCPUs (AMD EPYC).", "phono3py and FourPhonon, phonon Boltzmann transport with three-phonon scattering and randomly sampled four-phonon processes, after a fit of force constants to given forces (13 atoms, 567 three-phonon q-points): 7.1 min on 16 vCPUs (Intel Xeon).", "Together these used 24 vCPU-hours."]}}